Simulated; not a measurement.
{"property": "binding energies and charge levels of a defect pair", "host": "rhombohedral LaAlO₃", "formula": "LaAlO3", "space_group": "R-3c", "defect": "Sr on a site of La next to an interstitial H", "symbol": "Sr_La–H_i", "method": "The defects' values and the gaps are calculated by DFT, and not measured. The main ones are the hybrid HSE06's, with PBE0's and r²SCAN's beside them where those were obtained. The program is the DFT code, a plane-wave PAW code, at 420 eV, with one mean-value k-point in each supercell. In every functional the cell is held at r²SCAN's lattice, and the host's sites and the distances between them are r²SCAN's. At each charge r²SCAN relaxed many starts in the small cell (sites, bonds made or broken, spins and random moves), and the best of those in the main cell. HSE06 then relaxed the best few at the charges that might be stable, with further starts where a carrier might settle on one atom. PBE0, whose gap is wider, relaxed HSE06's lowest states again. Charged cells have Kumagai and Oba's correction (Phys. Rev. B 89, 195205), by our own code, with the static permittivity. Band edges are the perfect crystal's in the same functional, a hybrid's from a coarse mesh plus r²SCAN's change to a fine one, and they aren't shifted to the measured gap. A hybrid's band edges have the atoms where its own relaxed perfect supercell has them. As a check of the size, r²SCAN's lowest structures were relaxed again in the large cell. There is no spin–orbit coupling, dispersion term or vibrational energy. Each run's spin is collinear and fixed. Open shells with no net spin were tried only on dangling bonds in a covalent crystal, or where some moments had turned over by themselves. Holes on separate anions were mostly tried only with parallel spins, so their net spin is undecided.", "known_error": "Against 60 measured levels of pairs, most of them in Si and none a deep one in an oxide, this method's HSE06 missed by 0.09 eV on average and by at most 0.42, so close levels or spins may be in the wrong order, and 14 of the 60 came out metastable or at or beyond a band's edge. Against 18 measured binding energies HSE06 missed by 0.21 eV on average and by at most 0.74, nearly always binding too strongly. Other functionals' values weren't checked against measurements. Levels in wide-gap oxides and nitrides are probably less sure, since they move with the share of exact exchange. The large cell moved about 95% of r²SCAN's levels and bindings by 0.09 eV or less, though it tends to move a layered host's further. Searching 61 defects again, with three times the random moves, found a lower state in HSE06 for 5 of them, by 0.2 to 0.5 eV, and at 7 of 183 stable charges.", "definitions": "The two parts are nearest neighbours of their kinds of site, and an interstitial lies beside its partner or on an atom beside it. A binding energy is the separate parts' energy less the pair's, so it's positive where they attract. At a fixed charge the parts share it in the cheapest way that their counted states allow, which may leave a hole (h⁺) or an electron (e⁻) to the crystal. At a given Fermi level each has its own stable charge, and electrons come and go at that level. A neutral defect is the lowest of its neutral state and its charged ones with their carriers given to the crystal, at the band's edge or self-trapped. Each charge has the lowest sites, shape and spin that were found for it, so a level may join states on unlike sites. Levels are thermodynamic. Stable charges, structures and unlabelled values are HSE06's. A level at or just beyond an edge is of a localised state, and may lie inside the real gap, above all where HSE06's is too narrow. Another functional's values are for the same charges, from its own valence band, and may lie outside its own gap. They're left out where no such state was obtained in it, or its lowest isn't counted. A state isn't counted if a carrier has over 30% of its weight spread on the far half of the atoms, so shallow, hydrogen-like levels are missing, and such a donor or acceptor shows as charged across the gap. Nor is one in which the host breaks down at an extreme charge, by joining its anions with more holes than the parts bring or by further atoms leaving their sites, though most that have a milder charge's shape do count, as do most pairs with v_O at +2. Such states weren't searched in full. A state's energy is its cell's less the perfect cell's, with its electrons exchanged at the valence band's top and no reservoir for its atoms. Its nearest atoms are in Å from its middle. An atom's moment is the spin in its share of the cell, which can be a neighbour's dangling bond's. A small v is a vacancy.", "notes_with_values_in_HSE06_unless_they_name_another_method": [], "band_gap_eV": {"HSE06": 5.46, "PBE0": 6.2, "r2SCAN": 4.4}, "binding_energies": {"at_fixed_charge": [{"reaction": "Sr_La(0) + H_i(+1) → Sr_La–H_i(+1)", "binding_eV": {"HSE06": 0.11, "PBE0": 0.12}}, {"reaction": "Sr_La(-1) + H_i(+1) → Sr_La–H_i(0)", "binding_eV": {"HSE06": 0.24, "PBE0": 0.24, "r2SCAN": 0.26, "r2SCAN_in_the_large_cell": 0.25}}, {"reaction": "Sr_La(-1) + H_i(-1) → Sr_La–H_i(-2)", "binding_eV": {"HSE06": -0.12, "PBE0": -0.12, "r2SCAN": -0.13, "r2SCAN_in_the_large_cell": -0.12}}], "by_fermi_level_in_HSE06": [{"fermi_level": "the valence band's top", "reaction": "Sr_La(+1) + H_i(+1) + e⁻ → Sr_La–H_i(+1)", "binding_eV": {"HSE06": 0.0}}, {"fermi_level": "mid-gap", "reaction": "Sr_La(-1) + H_i(+1) → Sr_La–H_i(0)", "binding_eV": {"HSE06": 0.24}}, {"fermi_level": "the conduction band's bottom", "reaction": "Sr_La(-1) + H_i(-1) → Sr_La–H_i(-2)", "binding_eV": {"HSE06": -0.12}}], "between_neutral_defects_in_HSE06": {"binding_eV": {"HSE06": 5.36}, "with_their_carriers_in_the_crystal": []}}, "stable_charges_in_HSE06": [1, 0, -2], "charge_transition_levels": [{"transition": "(+1/0)", "above_valence_band_eV": {"HSE06": 0.09, "PBE0": 0.46}, "below_conduction_band_in_HSE06_eV": 5.37}, {"transition": "(0/-2)", "above_valence_band_eV": {"HSE06": 4.48, "PBE0": 4.88, "r2SCAN": 3.63, "r2SCAN_in_the_large_cell": 3.63}, "below_conduction_band_in_HSE06_eV": 0.98}], "levels_of_metastable_charges_between": [{"transition": "(-1/-2)", "above_valence_band_eV": {"HSE06": 3.37, "r2SCAN": 2.62}, "below_conduction_band_in_HSE06_eV": 2.09}], "parts_alone": {"Sr_La": {"stable_charges_in_HSE06": [1, 0, -1], "charge_transition_levels": [{"transition": "(+1/0)", "above_valence_band_eV": {"HSE06": 0.11, "PBE0": 0.47}, "below_conduction_band_in_HSE06_eV": 5.36}, {"transition": "(0/-1)", "above_valence_band_eV": {"HSE06": 0.22, "PBE0": 0.58}, "below_conduction_band_in_HSE06_eV": 5.24}]}, "H_i": {"stable_charges_in_HSE06": [1, -1], "charge_transition_levels": [{"transition": "(+1/-1)", "above_valence_band_eV": {"HSE06": 4.3, "PBE0": 4.69, "r2SCAN": 3.44, "r2SCAN_in_the_large_cell": 3.45}, "below_conduction_band_in_HSE06_eV": 1.16}], "levels_of_metastable_charges_between": [{"transition": "(+1/0)", "above_valence_band_eV": {"HSE06": 5.34, "r2SCAN": 4.36}, "below_conduction_band_in_HSE06_eV": 0.12}, {"transition": "(0/-1)", "above_valence_band_eV": {"HSE06": 3.26, "r2SCAN": 2.52}, "below_conduction_band_in_HSE06_eV": 2.21}]}}, "states": [{"method": "HSE06", "charge": 2, "stable_for_fermi_levels_eV": null, "net_spin_μB": 2, "structure": "One Sr lies on a 12-fold site of La, with 1 H at 2.28 Å and 11 O at 2.54 to 2.92 Å. One H lies between the sites, with 1 O at 0.97 Å. Those two atoms are 2.28 Å apart. Its largest moments, in μB, are 0.59 on O, 0.53 on O and 0.14 on O.", "energy_eV": {"HSE06": 2694.539}, "of_which_Kumagai_Oba_correction_eV": 0.091}, {"method": "HSE06", "charge": 1, "stable_for_fermi_levels_eV": [0.0, 0.09], "net_spin_μB": 1, "structure": "One Sr lies on a 12-fold site of La, with 1 H at 2.27 Å and 11 O at 2.49 to 2.92 Å. One H lies between the sites, with 1 O at 0.97 Å. Those two atoms are 2.27 Å apart. Its largest moments, in μB, are 0.54 on O and 0.12 on O.", "energy_eV": {"HSE06": 2694.536}, "of_which_Kumagai_Oba_correction_eV": -0.007, "nearest_atoms": ["Sr -1.10 -0.07 0.28", "H 1.10 0.07 -0.28", "O 1.76 -0.09 0.42", "O 0.44 -0.62 -1.74", "Al 1.80 -1.67 -0.92", "O 0.43 2.21 0.13", "Al 1.75 1.62 1.38", "La 1.80 1.61 -2.04", "O -0.88 -1.48 2.32", "O -3.66 -0.12 0.40", "O -2.24 2.22 0.19", "O -2.33 -0.64 -1.94", "O -2.22 -2.43 0.12", "O 3.07 -0.63 -1.88", "O 0.52 -2.51 0.19", "O -2.30 0.87 2.51", "O 0.40 0.96 2.52", "O 3.12 2.18 0.18", "O -0.94 1.70 -2.14", "Al -3.61 -1.56 -0.86", "Al -3.63 1.53 1.37", "Al -0.91 -3.10 1.33", "Al -0.90 0.01 3.51", "O 3.17 -2.41 0.09", "La 1.74 -1.59 2.48", "Al -0.90 0.01 -3.00"]}, {"method": "HSE06", "charge": 0, "stable_for_fermi_levels_eV": [0.09, 4.48], "net_spin_μB": 0, "structure": "One Sr lies on a 12-fold site of La, with 1 H at 2.28 Å and 11 O at 2.51 to 2.96 Å. One H lies between the sites, with 1 O at 0.98 Å. Those two atoms are 2.28 Å apart.", "energy_eV": {"HSE06": 2694.627}, "of_which_Kumagai_Oba_correction_eV": 0, "nearest_atoms": ["Sr -1.10 -0.03 0.28", "H 1.10 0.03 -0.28", "O 1.77 -0.13 0.41", "O 0.44 -0.64 -1.74", "Al 1.80 -1.70 -0.93", "O 0.50 2.19 0.09", "Al 1.76 1.59 1.36", "La 1.80 1.59 -2.03", "O -0.90 -1.50 2.30", "O -2.26 2.22 0.18", "O -3.66 -0.14 0.39", "O -2.33 -0.68 -1.94", "O 3.07 -0.66 -1.89", "O 0.51 -2.54 0.17", "O -2.23 -2.47 0.12", "O -2.32 0.84 2.54", "O 0.40 0.92 2.50", "O -0.95 1.66 -2.15", "O 3.16 2.14 0.18", "Al -3.61 1.53 1.32", "Al -3.61 -1.58 -0.86", "Al -0.91 -0.03 3.50", "O 3.16 -2.47 0.08", "La 1.73 -1.62 2.47", "Al -0.91 -3.12 1.32", "Al -0.91 3.05 -0.86"]}, {"method": "HSE06", "charge": -1, "stable_for_fermi_levels_eV": null, "net_spin_μB": 1, "structure": "One Sr lies on a 12-fold site of La, with 1 H at 2.17 Å and 11 O at 2.53 to 2.95 Å. One H lies between the sites, with 1 O at 1.42 Å. Those two atoms are 2.17 Å apart. Its largest moments, in μB, are 0.48 on H, 0.23 on O and 0.10 on La.", "energy_eV": {"HSE06": 2700.219}, "of_which_Kumagai_Oba_correction_eV": 0.126}, {"method": "HSE06", "charge": -2, "stable_for_fermi_levels_eV": [4.48, 5.46], "net_spin_μB": 0, "structure": "One H lies between the sites, with 2 La at 1.95 Å and 4 O at 2.05 to 2.18 Å. One Sr lies on a 12-fold site of La, with 12 O at 2.54 to 2.92 Å. Those two atoms are 4.37 Å apart.", "energy_eV": {"HSE06": 2703.591}, "of_which_Kumagai_Oba_correction_eV": 0.368, "nearest_atoms": ["H -0.73 -1.19 1.68", "Sr 0.73 1.19 -1.68", "La -1.97 -0.35 0.44", "La 0.79 -1.89 2.69", "O -2.29 -1.97 2.76", "O -0.50 0.53 2.88", "O -0.73 -2.79 0.29", "O 0.93 -0.38 0.53", "O -0.54 -1.01 -1.71", "Al -1.97 -0.36 3.78", "Al -1.97 -3.47 1.59", "O 3.34 1.25 -1.77", "O -0.54 3.50 -1.61", "O 0.84 2.71 -3.84", "O 2.00 2.09 0.46", "O -0.73 1.82 0.52", "O 1.98 0.22 -3.92", "Al 0.73 1.21 1.58", "Al 0.72 -1.90 -0.62", "O -0.75 0.48 -3.99", "O -2.10 1.26 -1.79", "O 2.20 -1.24 -1.64", "O 2.18 3.72 -1.70", "O -0.52 -4.04 2.68", "O -0.74 -1.31 4.86", "O -3.20 0.60 2.68"], "next_state_found": {"method": "HSE06", "higher_by_eV": {"HSE06": 0.35}, "net_spin_μB": 0, "structure": "One Sr lies on a 12-fold site of La, with 1 H at 2.01 Å and 11 O at 2.55 to 3.11 Å. One H lies between the sites, with 1 La at 1.93 Å, 1 Sr at 2.01 Å and 4 O at 2.13 to 2.19 Å. Those two atoms are 2.01 Å apart."}}], "search": {"charges_tried": [-4, -3, -2, -1, 0, 1, 2], "r2SCAN_relaxations_in_the_small_cell": 336, "r2SCAN_relaxations_in_the_main_cell": 24, "HSE06_relaxations": 15}, "host_crystal": {"lattice": "relaxed in r²SCAN", "primitive_cell_Å": ["-2.6840 1.5496 4.3700", "-2.6840 -1.5496 -4.3700", "0.0000 -3.0992 4.3700"], "atoms_Å": ["La -2.6840 -1.5496 -1.0925", "La -2.6840 -1.5496 5.4625", "Al 0.0000 0.0000 0.0000", "Al -2.6840 -1.5496 2.1850", "O -2.8458 0.0000 3.2775", "O -2.5221 -3.0992 1.0925", "O -3.9450 -2.4646 3.2775", "O -1.4229 -0.6346 1.0925", "O -1.2610 -2.1842 3.2775", "O -4.1069 -0.9150 1.0925"], "static_permittivity_in_r2SCAN_xx_yy_zz": [25.7, 25.7, 28.8], "supercells": {"small": {"atoms": 80, "nearest_image_Å": 10.7}, "main": {"atoms": 160, "nearest_image_Å": 13.1, "matrix": [[-1, 1, -1], [-1, 1, 3], [3, 1, -1]], "k_point": [0.23, -0.23, -0.25]}, "large": {"atoms": 330, "nearest_image_Å": 16.1}}}, "run_times": ["search of many r²SCAN relaxations, four at a time, in the small cell, 10 runs (80 to 81 atoms): 562 to 1,230 s each on 16 vCPUs (AMD EPYC).", "r²SCAN relaxation, in the main cell, 25 runs: 46 to 381 s each on 8 vCPUs (AMD EPYC, Intel Xeon).", "HSE06 band edges, in the primitive cell (10 atoms): 12 s on 32 vCPUs (AMD EPYC).", "r²SCAN band edges, in the primitive cell, 2 runs (10 atoms): 6 to 11 s each on 32 vCPUs (AMD EPYC).", "HSE06 relaxation, in the main cell, 16 runs: 6 to 33 s each on one H100.", "r²SCAN relaxation, in the large cell, 3 runs: 5 to 8 s each on one H100.", "PBE0 relaxation, in the main cell, 5 runs: 6 to 19 s each on one H100.", "PBE0 band edges, in the primitive cell (10 atoms): 12 s on 32 vCPUs (AMD EPYC).", "HSE06 band edges, in the primitive cell (10 atoms): 35 s on 16 vCPUs (Intel Xeon).", "PBE0 band edges, in the primitive cell (10 atoms): 26 s on 16 vCPUs (Intel Xeon)."]}